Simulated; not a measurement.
{"formula": "Sc5ZrIr6", "space_group": "Immm", "property": "plasma frequency and Fermi velocity", "method": {"name": "r²SCAN", "program": "The DFT code and BoltzTraP2 26.3.1", "known_error": "In our tests on 28 metals, its plasma frequencies missed the measured ones by 13% in the median and were mostly too high, most of all in the magnets Fe and FeSn, at 1.7 and 2.6 times the measured."}, "notes": ["BoltzTraP2 interpolated the bands from 1178 irreducible k-points. The sums over the Fermi surface are at 300 K, without spin–orbit coupling. The plasma frequency is Drude's, unscreened. All electrons are taken to have one mean free path λ, which isn't calculated. Correlations that make electrons heavier are left out."], "structure": {"cell": {"a": 4.61, "b": 6.345, "c": 13.83}, "sites": [["Sc", "2a", 0, 0, 0], ["Sc", "4i", 0, 0, 0.3311], ["Sc", "4j", 0.5, 0, 0.1668], ["Zr", "2d", 0.5, 0, 0.5], ["Ir", "4h", 0, 0.2485, 0.5], ["Ir", "8l", 0, 0.2508, 0.1657]], "relaxed_in": "r²SCAN", "starting_structure": "a calculated one from the Alexandria database"}, "values": {"plasma_frequency_eV": 5.01, "rms_fermi_velocity_1e5_m_per_s": 5.67, "resistivity_times_mean_free_path_1e-16_ohm_m2": 12.3, "lowest_plasma_frequency_eV": 2.87, "highest_plasma_frequency_eV": 5.85, "resistivity_times_mean_free_path_along_best_axis_1e-16_ohm_m2": 9.03, "resistivity_times_mean_free_path_along_worst_axis_1e-16_ohm_m2": 37.5}, "ground_state": {"method": "r²SCAN", "program": "dft", "energy_above_hull_meV_per_atom": 16, "magnetic_order": "none"}, "notes_on_the_results": {"notes": ["The plasma frequency is 5.85 eV along a, 5.74 along c and 2.87 along b, with a root mean square of 5.01. On their own k-mesh, these sums have 0.50 states per eV and atom at the Fermi level.", "The resistivity times λ is 9.03 × 10⁻¹⁶ Ω m² along a, 9.39 along c and 37.5 along b, with a harmonic mean of 12.3.", "The remaining notes are on the crystal's structure and ground state.", "Another structure of this formula, one from Alexandria in space group Immm too, with much the same sites, lies 7 meV per atom below the crystal."]}, "run_times": {"this_property": ["r²SCAN single point with band energies, 8 runs (12 atoms, 240 k-points): from 9 s (bands at 77 k-points) to 28 s (bands at 589 k-points) on 16 vCPUs (AMD EPYC), summing to 2.8 min.", "BoltzTraP2, band interpolation and Boltzmann transport, 4 runs (12 atoms, 10 bands): from 6 s (77 irreducible k-points) to 12 s (1,178 irreducible k-points) on 4 vCPUs (AMD EPYC), summing to 33 s.", "Together these used 47 vCPU-minutes."]}}